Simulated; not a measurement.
{"formula": "La4GeAsSe2", "space_group": "P2/m", "property": "surface energy and work function", "of": {"face": "(1 0 -1)", "terminations": ["La2GeSe, with La2AsSe at 3.08 Å beneath it as cut", "La2AsSe, with La2GeSe at 3.08 Å beneath it as cut"]}, "method": {"name": "r²SCAN+rVV10 on a slab", "program": "dft", "known_error": "In our r²SCAN tests, work functions were 0.2 eV too low on average and up to 0.7 (37 faces of 16 crystals), and five elements' mean surface energies within 21% of measurement; compounds' are untested."}, "notes": ["The surface stress is rough: in our test on one face of a metal, it went from 0.8 to 1.9 N/m with the mesh and the thickness.", "The cut breaks 5.3 La–Se (3.11 to 3.14 Å), 2.6 La–As (3.05 Å) and 2.6 La–Ge (3.03 Å) bonds per nm², for the two new faces together.", "The slab's two sides differ, so its energy and stress are their means, and any pair of numbers is in the order of the terminations.", "The slab is bare and stoichiometric. A learned potential (PET-OMat) chose its cut and starting positions, from which r²SCAN+rVV10 relaxed it, with its middle held. A reconstruction may have been missed, and no other thickness was tried."], "caution": "Some of these results are doubtful; see the notes after them.", "structure": {"cell": {"a": 7.547, "b": 4.36, "c": 7.55, "beta": 109.51}, "sites": [["La", "2m", 0.2399, 0, 0.7487], ["La", "2n", 0.2407, 0.5, 0.2455], ["Ge", "1a", 0, 0, 0], ["As", "1f", 0, 0.5, 0.5], ["Se", "1e", 0.5, 0.5, 0], ["Se", "1g", 0.5, 0, 0.5]], "relaxed_in": "r²SCAN+rVV10", "starting_structure": "a calculated one from the Alexandria database", "slab": {"atoms": 24, "thickness_A": 18.5, "surface_cell": {"a": 4.36, "b": 8.71, "gamma": 90.0}}}, "values": {"mean_surface_energy_J_per_m2": 0.78, "work_function_eV": [3.01, 2.76], "mean_tensile_surface_stress_averaged_over_directions_N_per_m": 0.9, "outer_atoms_move_out_from_slab_middle_A": [{"La": -0.08, "Ge": -0.05, "Se": 0.01}, {"La": -0.13, "Se": 0.06, "As": 0.03}]}, "ground_state": {"method": "r²SCAN+rVV10", "program": "dft", "energy_above_hull_meV_per_atom": 2, "magnetic_order": "none"}, "notes_on_the_results": {"notes": ["Those differ slightly, which adds to the error of any difference between the runs, and can by itself fail a check."]}, "run_times": {"this_property": ["The learned potential PET-OMat, first guess at the structure, which DFT may not use (8 atoms): 8 s on 4 vCPUs (AMD EPYC).", "The learned potential PET-OMat, screening and relaxations of candidate slabs, 4 runs (at most 112 atoms): from 40 s (1 face) to 95 s (14 faces) on 16 vCPUs (AMD EPYC), summing to 3.8 min.", "r²SCAN+rVV10 relaxation in a fixed cell, 3 runs (cell with vacuum, 4 steps): from 77 s to 94 s (both of those: 32 atoms, 25 k-points) on 16 vCPUs (Intel Xeon), summing to 4.2 min.", "r²SCAN+rVV10 single point, 7 runs: from 15 s (8 atoms, 1,001 k-points) to 3.3 min (32 atoms, 56 k-points, cell with vacuum) on 16 vCPUs, summing to 8.1 min.", "r²SCAN+rVV10 relaxation in a fixed cell (16 atoms, 45 k-points, cell with vacuum, 7 steps): 5.9 min on 16 vCPUs (Intel Xeon).", "r²SCAN+rVV10 single point (16 atoms, 104 k-points, cell with vacuum): 1.8 min on 16 vCPUs (Intel Xeon).", "Together these used 6.3 vCPU-hours.", "These runs were for 4 cuts of its faces together."]}}